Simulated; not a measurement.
{"formula": "DyFe4Al8", "space_group": "I4/mmm", "property": "surface energy and work function", "of": {"face": "(1 1 0)", "terminations": ["2 Fe, with 2 Al at 0.98 Å beneath it as cut", "2 Al, with 2 Al at 0.74 Å and DyFe2 at 2.10 Å beneath it as cut"]}, "method": {"name": "r²SCAN on a slab", "program": "our DFT code", "known_error": "In our r²SCAN tests on four faces of Fe and Ni, work functions were 0.25 to 1.0 eV too low, and Fe's mean surface energy matched measurement; other magnets' are untested."}, "notes": ["The slab was started in the crystal's magnetic order, and no other was tried at the face.", "The surface stress is rough: in our test on one face of a metal, it went from 0.8 to 1.9 N/m with the mesh and the thickness.", "The moments are sizes, for each element's outermost atoms, however deep those lie. Each is within a sphere whose radius is about 0.4 of its atom's shortest bond, so a change in that bond at the face changes the value by that alone.", "The cut breaks 32.5 Al–Al (2.76 to 3.17 Å), 26.0 Fe–Al (2.52 to 2.63 Å) and 6.5 Dy–Fe (3.32 Å) bonds per nm², for the two new faces together.", "The slab's two sides differ, so its energy and stress are their means, and any pair of numbers is in the order of the terminations.", "The slab is bare and stoichiometric. A learned potential (PET-OMat) chose its cut and starting positions, from which r²SCAN relaxed it, with its middle held. A reconstruction may have been missed, and no other thickness was tried.", "The remaining notes are on the crystal's structure and ground state.", "Dy is calculated as trivalent, with its 4f electrons held in the core, so their moment and levels are left out. Its PAW file is pslibrary's, regenerated with an added f projector that was set by agreement with VASP.", "r²SCAN can give a metal moments that are too large, or that the real one lacks, and can choose the wrong order."], "structure": {"cell": {"a": 8.713, "c": 4.992}, "sites": [["Dy", "2a", 0, 0, 0], ["Fe", "8f", 0.25, 0.25, 0.25], ["Al", "8i", 0.3415, 0, 0], ["Al", "8j", 0.278, 0.5, 0]], "relaxed_in": "r²SCAN", "starting_structure": "a calculated one from the Materials Project", "slab": {"atoms": 26, "thickness_A": 12.3, "surface_cell": {"a": 4.99, "b": 6.65, "gamma": 67.9}}}, "values": {"mean_surface_energy_J_per_m2": 1.99, "work_function_eV": [4.03, 4.5], "mean_tensile_surface_stress_averaged_over_directions_N_per_m": 0.8, "outer_atoms_move_out_from_slab_middle_A": [{"Fe": -0.16}, {"Al": -0.01}], "moment_within_spheres_of_topmost_atoms_μB": [{"Fe": 2.74}, {"Fe": 2.06}], "their_moment_within_spheres_in_the_crystal_μB": [{"Fe": 2.0}, {"Fe": 2.0}]}, "ground_state": {"method": "r²SCAN", "program": "our DFT code", "energy_above_hull_meV_per_atom": 0, "magnetic_order_without_4f_moments": "ferromagnetic"}, "notes_on_the_results": {"notes": ["Another cut of this face gives 2.04 J/m², as the mean of its two sides.", "Another cut of this face gives 2.01 J/m²."]}, "run_times": {"this_property": ["The learned potential PET-OMat, first guess at the structure, which DFT may not use (13 atoms): 12 s on 4 vCPUs (AMD EPYC).", "The learned potential PET-OMat, screening and relaxations of candidate slabs, 3 runs (at most 96 atoms): from 61 s (1 face) to 3.0 min (12 faces) on 16 vCPUs (AMD EPYC), summing to 5.2 min.", "Our DFT code, r²SCAN relaxation in a fixed cell, 6 runs (spin-polarised, cell with vacuum): from 66 s (26 atoms, 64 k-points, 4 steps) to 3.3 min (39 atoms, 36 k-points, 6 steps) on 16 vCPUs (AMD EPYC), summing to 11 min.", "Our DFT code, r²SCAN single point, 10 runs (spin-polarised): from 24 s (13 atoms, 11×11×11 k-mesh) to 3.8 min (39 atoms, 81 k-points, cell with vacuum) on 16 vCPUs (AMD EPYC), summing to 17 min.", "Together these used 8.8 vCPU-hours.", "These runs were for 6 cuts of its faces together."]}}